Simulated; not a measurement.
{"formula": "PbSe", "space_group": "Fm-3m", "property": "point defect", "of": {"defect": "La on Pb's site"}, "method": {"name": "HSE06 supercell at one k-point, with the atoms held where r²SCAN+rVV10 left them after a search in PBEsol, and corrected for its size", "program": "VASP 6.6.1, with our DFT code for the band gap and the permittivities, and pydefect 0.10.1 for the correction", "known_error": "Twenty donors' levels were 0.13 eV from measured ones on average, but the eight deeper than 0.1 eV were 0.3 off and the worst 1.2."}, "notes": ["Charges from +1 to −1 were calculated, in a supercell of 54 atoms whose images lie 13.0 Å apart. There, at one mean-value k-point, away from Γ, VASP relaxed nine defect structures with PBEsol, and then, with r²SCAN+rVV10, the best at each charge that the defect held. A relaxation stops, often at its first step in the second functional, once it is predicted to gain under 4 meV more in the first or 8 meV in the second, and that gain is counted. One that runs out of steps may have up to 50 meV left. The size correction (after Kumagai and Oba) uses a static permittivity of over 200.", "Only the nearest neighbours are listed, so longer bonds may be left out.", "A shallow level's depth isn't the hybrid's own, since the model takes its mass and permittivity from the study in r²SCAN.", "The remaining notes are on the crystal's structure and ground state.", "Without spin–orbit coupling, the gap in r²SCAN+rVV10 of a compound of Pb, Bi or Po can be far wider than the real one, as it is in PbTe and Bi₂Te₃.", "With spin–orbit coupling a gap in r²SCAN+rVV10 is usually too narrow, so it needn't be nearer the real one than the gap without."], "caution": "Some of these results are doubtful; see the notes after them.", "structure": {"cell": {"a": 6.14}, "sites": [["Pb", "4a", 0, 0, 0], ["Se", "4b", 0.5, 0.5, 0.5]], "relaxed_in": "r²SCAN+rVV10", "starting_structure": "a calculated one from the Materials Project"}, "values": {"host_band_gap_eV": 0.72, "stable_charges": [1, 0], "further_charges_may_be_stable": true, "transition_levels": [{"charges": "+1/0", "above_valence_band_eV": 0.72, "below_conduction_band_eV": 0.0, "kind": "shallow donor"}]}, "ground_state": {"method": "r²SCAN+rVV10", "program": "our DFT code", "energy_above_hull_meV_per_atom": 0, "magnetic_order": "none"}, "notes_on_the_results": {"notes": ["VASP then ran HSE06 on two of the defect's structures and on the perfect cell, with the atoms held. Those are the states that were stable in r²SCAN or might become so, with any other spin that lay lowest in PBEsol but that neither of the two could hold, and the hybrid hasn't tested any other charge. The valence-band top is the perfect cell's highest level, moved by r²SCAN's step from its k-point to the true top, and the gap of 0.7 eV is HSE06's by our DFT code. Spin–orbit coupling is left out, and may narrow that gap by up to about 1 eV.", "As the Fermi level rises through the gap, the defect's charge goes from +1 to 0. (+1/0) is shallow: no deeper state of its electron was found, and a hydrogen-like model with a calculated band mass of 0.17 free-electron masses binds it by under 0.01 eV. No negative state was found to be stable in the gap.", "Counting from the valence-band top, the study from r²SCAN+rVV10's energies, in the same gap, has (+1/0) shallow, under 0.01 eV from the conduction-band bottom by a hydrogen-like model.", "At a charge of +1, it has 6 Se at 3.01 Å, where Pb had 6 Se at 3.07 Å.", "In HSE06 some of the charge is in a band at a charge of 0, so that state is left out.", "Where La has a partly filled d or f shell, its levels are less sure, since its structures and spins come from semilocal functionals, and a hybrid too can misplace such a shell. At a charge of −1 the extra electrons spread widely from each of the search's usual starting structures that settled in PBEsol, whose conduction band lies too low. So three distorted starting structures were relaxed again at a k-point where that band lies 0.86 eV higher. None gave a settled structure with those electrons localised in the gap. A DX centre isn't ruled out.", "These further numbers aren't settled. A state at a charge of 0 isn't counted, since some of the charge is in a band. If it is counted, then by HSE06's own states, at +1 and 0, (+1/0) lies 0.33 eV inside the conduction band. The energy of so spread an electron depends on the cell. At its one k-point, the perfect crystal's lowest empty level lies 0.42 eV above the conduction-band bottom, and the electron gains up to 0.08 eV by exchange with itself.", "The remaining notes are on the crystal's structure and ground state.", "The crystal's relaxation began in space group Pnma with 8 atoms in the primitive cell, and ended within 0.03 Å of the higher symmetry of space group Fm-3m.", "An estimate puts this formula's other structure higher. It rests on a stored DFT result in our DFT code's r²SCAN+rVV10."]}, "run_times": {"this_property": ["Our DFT code, r²SCAN single point, 2 runs (2 atoms): 3 s (6×6×6 k-mesh) and 4 s (9×9×9 k-mesh) on 4 vCPUs (AMD EPYC).", "Our DFT code, r²SCAN single point with band energies, 3 runs (2 atoms, 7×7×7 k-mesh): from 3 s (bands at 73 k-points) to 4 s (bands at 4 k-points) on 4 vCPUs (AMD EPYC), summing to 10 s.", "Our DFT code, HSE06 single point (2 atoms, 6×6×6 k-mesh): 6 s on 16 vCPUs (AMD EPYC).", "Our DFT code, r²SCAN DFPT Γ-point phonons, permittivity and Born charges with their ground state (2 atoms, 9×9×9 k-mesh, further k-points of its own for the field's response): 20 s on 4 vCPUs (AMD EPYC).", "Our DFT code, r²SCAN DFPT Γ-point phonons with their ground state (2 atoms, 14×14×14 k-mesh): 7 s on 16 vCPUs (AMD EPYC).", "pydefect, finite-size charge corrections, 9 runs: 2 to 3 s each on 4 vCPUs (AMD EPYC), summing to 20 s.", "Its runs, timed or not, include those on the perfect crystal, and the semilocal search for the defect's structures."]}}